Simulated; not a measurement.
{"formula": "ZrAu2Zn", "space_group": "Fm-3m", "property": "relaxed structure and formation energy", "method": {"name": "r²SCAN", "program": "our DFT code", "known_error": "On alloys and other crystals with few anions or none in our tests, it missed measured formation enthalpies by 0.05 eV per atom and volumes by 1.5% on average. Its competing phases and elements may have used one too. Put on one zero, their energies agreed within 0.13 meV per atom in nine of ten, but about one magnetic run in fifty ended in another state."}, "notes": ["A learned potential took the relaxation's first steps, and DFT finished it. No distortion of lower symmetry was looked for, except any that an order of spins or orbitals brings, so the crystal may be unstable against one.", "The values with spin–orbit coupling rest on a further run, with no atom moved. All the others leave it out. In our tests on six compounds, our DFT code and VASP differed by 0.01 eV per atom on average in the coupling's effect on the formation energy.", "The hull is built from a list of measured and predicted phases of these elements, in the same method. Most of those were relaxed by a learned potential and then loosely by DFT, which in a few left the potential's cell as it was.", "In our tests the cohesive energies of 22 transition metals missed by 0.4 eV per atom on average, and a compound carries its elements' errors in proportion.", "The states at the Fermi level are averaged over about 0.1 eV.", "The formation energy is relative to ω-Zr (lower in r²SCAN than its usual form), fcc Au and hcp Zn.", "The relaxed crystal is itself among the listed phases, one from the Materials Project."], "structure": {"cell": {"a": 6.577}, "sites": [["Zr", "4a", 0, 0, 0], ["Au", "8c", 0.25, 0.25, 0.25], ["Zn", "4b", 0.5, 0.5, 0.5]], "relaxed_in": "r²SCAN", "before_relaxation": {"source": "a calculated one from the Materials Project", "space_group": "Fm-3m", "cell": {"a": 6.577}, "sites": [["Zr", "4a", 0, 0, 0], ["Au", "8c", 0.25, 0.25, 0.25], ["Zn", "4b", 0.5, 0.5, 0.5]]}}, "values": {"formation_energy_eV_per_atom": -0.507, "energy_above_hull_meV_per_atom": 0, "cohesive_energy_eV_per_atom": 4.01, "band_gap_eV": 0.0, "states_at_fermi_level_per_eV_per_atom": 0.38, "unenhanced_sommerfeld_coefficient_mJ_per_K2_per_mol_of_atoms": 0.9, "density_g_per_cm3": 12.86, "volume_Å3_per_atom": 17.78, "magnetic_order": "none", "formation_energy_with_spin_orbit_eV_per_atom": -0.53, "band_gap_with_spin_orbit_eV": 0.0, "states_at_fermi_level_with_spin_orbit_per_eV_per_atom": 0.4, "dimensions_of_bonding": 3, "is_polar": false, "nearest_neighbours_Å": {"Au–Zn": 2.85, "Zr–Au": 2.85}, "neighbours": {"Zr": "8 Au at 2.85 Å and 6 Zn at 3.29 Å", "Au": "4 Zn at 2.85 Å, 4 Zr at 2.85 Å and 6 Au at 3.29 Å", "Zn": "8 Au at 2.85 Å and 6 Zr at 3.29 Å"}, "lowest_mixture_of_other_formulas": [{"formula": "ZrAu2", "space_group": "I4/mmm", "share_of_atoms": 0.469, "formation_energy_eV_per_atom": -0.637, "structure_is_from": "the Materials Project"}, {"formula": "Zr3Au4Zn2", "space_group": "C2/m", "share_of_atoms": 0.281, "formation_energy_eV_per_atom": -0.575, "structure_is_from": "Alexandria"}, {"formula": "AuZn3", "space_group": "Pm-3n", "share_of_atoms": 0.25, "formation_energy_eV_per_atom": -0.18, "structure_is_from": "the Materials Project"}], "energy_above_that_mixture_meV_per_atom": -2}, "notes_on_the_results": {"notes": ["Another structure of this formula, one built by analogy with a form of LaAu₂Zn, in space group Pmmn, lies 2 meV per atom above the crystal, which counts as a tie, and has nearly the same volume.", "No lower state came from starting with parallel or opposed spins."]}, "run_times": {"relaxation_and_ground_state": ["The learned potential PET-MAD, first guess at the structure, which DFT may not use (4 atoms): 12 s on 4 vCPUs (AMD EPYC).", "Our DFT code, r²SCAN single point, 8 runs: from 5 s (4 atoms, 432 k-points, light settings) to 14 s (8 atoms, 256 k-points, spin-polarised, light settings) on 4 vCPUs (AMD EPYC), summing to 63 s.", "Our DFT code, r²SCAN relaxation, 2 runs (4 atoms, 4 steps): 8 s (8×8×8 k-mesh) and 14 s (14×14×14 k-mesh) on 4 vCPUs (AMD EPYC).", "Our DFT code, r²SCAN single point with band energies (4 atoms, 9×9×9 k-mesh, bands at 108 k-points): 9 s on 4 vCPUs (AMD EPYC).", "Our DFT code, r²SCAN single point with density of states (4 atoms, 2,000 k-points): 7 s on 4 vCPUs (AMD EPYC).", "Our DFT code, r²SCAN+SOC single point with density of states (4 atoms, 2,000 k-points): 7 s on 16 vCPUs (AMD EPYC).", "Together these used 9.4 vCPU-minutes."]}}